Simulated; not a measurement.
{"conductor": "TiSi2 (C49)", "space_group": "Cmcm (63)", "shape": "a free-standing wire along [100]", "atoms_in_the_bare_cut's_repeat": "Ti7Si14", "nominal_diameter_nm_at_r²SCAN's_lattice": 1.04, "series": ["The wires of TiSi2 (C49) along [100]"], "about": "The ballistic conductance counts the channels that are open along the current, with the atoms at rest. It's the most that this perfect periodic structure could pass, with ideal contacts, and isn't a resistivity: a real line conducts far less once it's longer than a mean free path, and roughness can scatter its surface's states most.", "method": "Plane-wave PAW DFT in VASP, in r²SCAN, PBEsol and RPBE, at 450 eV, with the datasets Si and Ti_pv, about 11 Å of vacuum and no dipole correction. The structure is r²SCAN's, and in PBEsol and RPBE it's scaled evenly to that method's own bulk volume, without being relaxed again. The self-consistent run, which gives the work function, has a Gaussian smearing of 0.06 eV, and k-points that span 60 Å or more. In its fixed potential we took the bands and their slopes at 54 k-points in r²SCAN, on a mesh that is 3 times as fine near the Fermi level. Our own script then continued each level linearly across its cell of that mesh, found the chemical potential at 300 K, and averaged the number of open channels over the electrons' energies. The bulk's values are calculated likewise, along the same direction. The nominal diameter and cross-section are those of a cylinder that holds the conductor's atoms at the bulk's mean volume for an atom. The excess energy is at 0 K, over as much of the bulk crystal as its atoms make. 1 fΩ m² is 10⁻¹⁵ Ω m², and one quantum is 77.5 µS.", "structure_found_by": "Of the round cuts of about this diameter through the crystal, we took the one that breaks the fewest bonds for its girth and keeps near the formula, by a count of bonds and not by DFT. It keeps r²SCAN's bulk lattice along its axis, in the shortest repeat. PBEsol relaxed all its atoms, both as cut and from a shaken start with no symmetry. The shaken one ended no lower, to within 7 meV, so r²SCAN then relaxed the other. Longer repeats and other packings weren't searched, so it needn't be the lowest form, and a real wire might reconstruct or break up. r²SCAN's relaxation has 0.1 eV of smearing, and k-points that span 80 Å or more. With those it also tried a start with parallel moments and one with mixed signs. No moment of 0.1 μB stayed that lowers the cell by 3 meV, so the final runs start with no spin. r²SCAN was also searched again with its final run's settings, from parallel and mixed moments, and the lowest settled state is taken if it's over 3 meV lower, in that method alone and with no further relaxation.", "tests": "Our sums gave free electrons' exact conductance within 1% in one, two and three dimensions, but they can miscount at a node or a small gap, usually upwards, unless the mesh there is very fine. Several metals' bulk conductances are within about 1% of those that a second code, our DFT code, gave by another method, and CoSi's and CuAl2's within 3%. A finer mesh moved most tested bulks' by at most about 1%. In six wires, of Cu, Ru, Mo, NiAl, CoSi and NbAs, a cutoff of 600 eV, 5 Å more vacuum or denser k-points in the self-consistent run moved r²SCAN's conductance by at most 1.3%, its excess energy by 0.2% and its work function by 0.09 eV (2%). Two other settings matter more. ", "lab_check": "The conductance hasn't been checked against measurements. The work functions missed our check, on 24 clean faces of ten elements, in films of 1.5 nm or more, against Derry, Kern and Worth's recommended values (as arXiv:1902.07811 quotes them). On average r²SCAN's were 0.28 eV (5.9%) off, PBEsol's 0.20 eV (4.2%) and RPBE's 0.41 eV (8.7%), mostly too low, where our mark was 5%. Their changes between faces were 38 to 43% off, against a mark of 35%, though about 89% had the right sign.", "results": {"r²SCAN": {"ballistic_conductance_along": {"[100]": {"in_quanta_of_2e2_over_h": 5.43, "per_area_of_the_cross_section_per_fOhm_m2": 0.498, "the_bulk's_per_fOhm_m2": 0.362, "over_the_bulk's": 1.38, "quanta_with_the_chemical_potential_shifted_by_eV": {"-0.2": 6.64, "-0.1": 7.21, "+0.1": 5.45, "+0.2": 2.7}, "conductivity_over_the_bulk's_if_all_states_had_one_lifetime": 1.25}}, "density_of_states_at_the_chemical_potential_per_eV_and_atom_of_the_conductor": 0.317, "the_bulk's_density_of_states": 0.249, "work_function_eV": 4.54, "excess_energy_eV_per_atom": 0.643, "excess_energy_per_nominal_surface_J_m2": 1.88}, "PBEsol": {"lengths_scaled_by": 0.994, "ballistic_conductance_along": {"[100]": {"in_quanta_of_2e2_over_h": 5.8, "per_area_of_the_cross_section_per_fOhm_m2": 0.539, "the_bulk's_per_fOhm_m2": 0.378, "over_the_bulk's": 1.42, "quanta_with_the_chemical_potential_shifted_by_eV": {"-0.2": 6.64, "-0.1": 7.44, "+0.1": 4.35, "+0.2": 1.46}, "conductivity_over_the_bulk's_if_all_states_had_one_lifetime": 1.09}}, "density_of_states_at_the_chemical_potential_per_eV_and_atom_of_the_conductor": 0.437, "the_bulk's_density_of_states": 0.263, "work_function_eV": 4.53, "excess_energy_eV_per_atom": 0.703, "excess_energy_per_nominal_surface_J_m2": 2.08}, "RPBE": {"lengths_scaled_by": 1.0098, "ballistic_conductance_along": {"[100]": {"in_quanta_of_2e2_over_h": 5.62, "per_area_of_the_cross_section_per_fOhm_m2": 0.506, "the_bulk's_per_fOhm_m2": 0.357, "over_the_bulk's": 1.42, "quanta_with_the_chemical_potential_shifted_by_eV": {"-0.2": 6.67, "-0.1": 7.79, "+0.1": 4.52, "+0.2": 2.09}, "conductivity_over_the_bulk's_if_all_states_had_one_lifetime": 1.15}}, "density_of_states_at_the_chemical_potential_per_eV_and_atom_of_the_conductor": 0.408, "the_bulk's_density_of_states": 0.27, "work_function_eV": 4.38, "excess_energy_eV_per_atom": 0.558, "excess_energy_per_nominal_surface_J_m2": 1.6}}, "agreement_on_the_conductance_per_area": {"[100]": {"range_across_methods_as_percent_of_their_mean": 8, "it_is": "above the bulk's in every method"}}, "inside_the_wire": {"about": "In r²SCAN. The shares of the conductance along [100] weigh each state by its projections on the atoms' spheres, which favour d orbitals.", "a_bond_joins_atoms_of_the_ideal_cut_within_A": 3.1, "percent_of_the_bulk's_bonds_lost": 23, "mean_change_in_a_bond's_length_percent": -0.9, "widest_distance_across_between_nuclei_A": 9.8, "percent_of_atoms_that_lost_a_bond": 67, "percent_of_the_conductance_on_those": 84}, "structure_in_r²SCAN": {"repeat_A": [[3.5282, 0.0, 0.0]], "currents'_directions": {"[100]": [1.0, 0.0, 0.0]}, "atoms_A": [["Ti", 0.0, 5.175, 9.157], ["Si", 1.764, 3.441, 8.571], ["Si", 1.764, 5.175, 6.898], ["Si", 1.764, 6.909, 8.571], ["Si", 1.764, 5.175, 11.097], ["Si", 0.0, 3.378, 11.167], ["Ti", 0.0, 3.332, 6.541], ["Si", 0.0, 6.972, 11.166], ["Ti", 0.0, 7.018, 6.541], ["Ti", 0.0, 1.689, 9.185], ["Si", 1.764, 1.508, 7.275], ["Ti", 0.0, 8.66, 9.185], ["Si", 1.764, 1.693, 11.222], ["Si", 1.764, 8.841, 7.275], ["Si", 1.764, 8.657, 11.221], ["Ti", 1.764, 3.605, 13.08], ["Si", 0.0, 5.175, 4.756], ["Ti", 1.764, 6.745, 13.08], ["Si", 1.764, 3.66, 4.186], ["Si", 0.0, 5.175, 13.872], ["Si", 1.764, 6.691, 4.185]]}, "run_times": ["r²SCAN relaxation of a bulk crystal, in VASP, 2 runs (6 atoms): 96 to 441 s each on 16 vCPUs (AMD EPYC, Intel Xeon).", "r²SCAN bands of a bulk crystal, in VASP (6 atoms): 3,177 s on 32 vCPUs (Intel Xeon).", "PBEsol relaxation of a bulk crystal, in VASP, 2 runs (6 atoms): 54 to 194 s each on 16 vCPUs (AMD EPYC, Intel Xeon).", "PBEsol bands of a bulk crystal, in VASP (6 atoms): 1,319 s on 32 vCPUs (Intel Xeon).", "RPBE relaxation of a bulk crystal, in VASP, 2 runs (6 atoms): 70 to 260 s each on 16 vCPUs (AMD EPYC, Intel Xeon).", "RPBE bands of a bulk crystal, in VASP (6 atoms): 2,417 s on 32 vCPUs (AMD EPYC).", "PBEsol relaxation of a wire, in VASP, 2 runs (21 atoms): 336 to 467 s each on 32 vCPUs (AMD EPYC).", "r²SCAN relaxation of a wire, in VASP (21 atoms): 1,410 s on 32 vCPUs (AMD EPYC).", "r²SCAN single point of a wire, in VASP, 4 runs (21 atoms): 316 to 897 s each on 32 vCPUs (AMD EPYC, Intel Xeon).", "r²SCAN bands of a wire, in VASP (21 atoms): 1,212 s on 32 vCPUs (AMD EPYC).", "r²SCAN single point of a bulk crystal, in VASP (6 atoms): 264 s on 16 vCPUs (Intel Xeon).", "PBEsol bands of a wire, in VASP (21 atoms): 645 s on 32 vCPUs (AMD EPYC).", "PBEsol single point of a bulk crystal, in VASP (6 atoms): 149 s on 16 vCPUs (Intel Xeon).", "RPBE bands of a wire, in VASP (21 atoms): 489 s on 32 vCPUs (AMD EPYC).", "RPBE single point of a bulk crystal, in VASP (6 atoms): 105 s on 16 vCPUs (Intel Xeon)."]}